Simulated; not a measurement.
{"formula": "SrLaAuTeSe2", "space_group": "Cmcm", "property": "band gap", "method": {"name": "HSE06, without phonons or spin–orbit coupling, but for the values that name the coupling", "program": "dft", "known_error": "In our tests on 150 semiconductors to which it gave 1 to 4 eV, HSE06 missed the measured gap by 0.3 eV on average, and was up to about 1 eV too narrow in ionic ones."}, "notes": ["HSE06's band edges were sought on its k-mesh, at points where the ground state's bands lie at or near their edges, and where its own levels pointed to a narrower gap. So a place that symmetry doesn't fix is usually taken from those bands, and is only rough.", "The change that spin–orbit coupling makes to the gap is from HSE06 made self-consistent with it.", "In our tests on 16 gaps under 4 eV, HSE06 with the coupling was 0.2 eV narrower than measured on average, and it can be 1 eV narrower in an ionic crystal.", "Coordinates of k are in the reciprocal axes of the conventional cell."], "structure": {"cell": {"a": 4.269, "b": 14.288, "c": 11.54}, "sites": [["Sr", "4c", 0, 0.2205, 0.25], ["La", "4a", 0, 0, 0], ["Au", "4c", 0, 0.5254, 0.25], ["Te", "4c", 0, 0.8995, 0.25], ["Se", "8f", 0, 0.361, 0.5709]], "relaxed_in": "r²SCAN+rVV10", "starting_structure": "a calculated one from the Open Quantum Materials Database"}, "values": {"band_gap_eV": 1.73, "gap_type": "indirect, but nearly direct", "valence_top_at": "zone-boundary point k = (0, 1, 0)", "conduction_bottom_at": "near k = (0, 0.67, 0)", "least_direct_gap_eV": 1.74, "least_direct_gap_at": "near k = (0, 0.67, 0)", "band_gap_with_spin_orbit_eV": 1.66, "gap_type_with_spin_orbit": "direct, or nearly so", "least_direct_gap_with_spin_orbit_eV": 1.66}, "ground_state": {"method": "r²SCAN+rVV10", "program": "dft", "energy_above_hull_meV_per_atom": 104, "band_gap_eV": 1.39, "band_gap_with_spin_orbit_eV": 1.34, "magnetic_order": "none"}, "notes_on_the_results": {"notes": ["At their nearest, the two edges' k-points lie 0.15 Å⁻¹ apart."]}, "run_times": {"this_property": ["HSE06 single point with band energies, 2 runs (12 atoms): 9 s (12 k-points, bands at 1 k-point) and 47 s (81 k-points, bands at 4 k-points) on 16 vCPUs (AMD EPYC).", "HSE06+SOC single point with band energies (12 atoms, 12 k-points, bands at 1 k-point): 41 s on 32 vCPUs (AMD EPYC).", "Together these used 37 vCPU-minutes."]}}